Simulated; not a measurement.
{"formula": "Ti2GeC", "space_group": "P6_3/mmc", "property": "relaxed structure and ground state", "method": {"name": "PBEsol", "program": "dft", "in_general": "The crystal is relaxed with density functional theory in a plane-wave PAW code, using PBEsol, a GGA functional, with spin. DFT starts from a learned potential's guess (PET-MAD or PET-OMat) where that lies near the starting structure, and from the starting structure too where the guess goes far. A few collinear magnetic orders are tried wherever a moment survives, and the relaxation keeps the starting symmetry unless such an order lowers it. All this is at 0 K, for perfectly ordered crystals, without zero-point energy, spin–orbit coupling, a Hubbard U or long-range dispersion forces."}, "values": {"volume_Å3_per_atom": 13.0, "density_g_per_cm3": 5.76, "formation_energy_eV_per_atom": -0.899, "band_gap_eV": 0.0, "magnetic_order": "none"}, "structure": {"cell": {"a": 3.052, "c": 12.892}, "sites": [["Ti", "4f", "1/3", "2/3", 0.5892], ["Ge", "2c", "1/3", "2/3", 0.25], ["C", "2a", 0, 0, 0]], "relaxed_in": "PBEsol", "starting_structure": "a calculated one from the Materials Project", "before_relaxation": {"space_group": "P6_3/mmc", "cell": {"a": 3.087, "c": 12.916}, "sites": [["Ti", "4f", "1/3", "2/3", 0.5893], ["Ge", "2c", "1/3", "2/3", 0.25], ["C", "2a", 0, 0, 0]]}}, "notes_on_the_results": {"notes": ["Relaxed Ti₂GeC: space group P6_3/mmc, 8 atoms in the primitive cell, 13.00 Å³ per atom, 5.76 g/cm³", "Neighbours: Ti has 3 C at 2.10 Å, 3 Ge at 2.72 Å and 9 Ti (3 at 2.90 and 6 at 3.05 Å). Ge has 6 Ti at 2.72 Å and 6 Ge at 3.05 Å [anticuboctahedron]. C has 6 Ti at 2.10 Å [CTi₆ octahedron].", "Formation energy: −0.899 eV per atom, from ω-Ti (space group P6/mmm; PBEsol puts this form 14 meV per atom lower than hcp Ti), Ge (space group Fd-3m) and graphite (space group P6_3/mmc).", "Magnetism: no moments. No lower state came from starting with parallel spins.", "Band gap (PBEsol): none, so it is a metal. The density of states at the Fermi level, averaged over about 0.1 eV, is 0.40 per eV per atom."]}, "run_times": {"this_calculation": ["PBEsol single point, 5 runs (8 atoms): from 5 s (432 k-points, light settings) to 8 s (1,024 k-points) on 4 vCPUs (AMD EPYC), summing to 34 s.", "PBEsol relaxation, 2 runs (8 atoms): 7 s (432 k-points, 6 steps) and 14 s (1,024 k-points, 4 steps) on 4 vCPUs (AMD EPYC).", "PBEsol single point with band energies (8 atoms, 507 k-points, bands at 164 k-points): 19 s on 4 vCPUs (AMD EPYC).", "Together these used 4.9 vCPU-minutes."]}}